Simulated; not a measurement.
{"formula": "Y4P2Te", "space_group": "R-3m", "property": "magnetic ground state among collinear orders", "method": {"name": "r²SCAN+rVV10", "program": "dft", "known_error": "On metals with no moment on V to Ni or in an f shell in our tests, it told rightly whether a magnet has a net moment or is an antiferromagnet in 4 of 7, gave moments to 7 of 18 that have no magnetic order, and made weak magnets' moments several times too large. Its competing phases and elements may have used any of our builds. Put on one zero, their energies agreed within 0.13 meV per atom in nine of ten, but about one magnetic run in fifty ended in another state."}, "notes": ["The moments are spins alone, and a site's is that within a sphere whose radius is about 0.4 of its atom's shortest bond.", "A label such as Y1 counts that element's sites, in the structure's order.", "The values leave out spin–orbit coupling.", "r²SCAN+rVV10 can give a metal moments that are too large, or that the real one lacks, and can choose the wrong order."], "caution": "Some of these results are doubtful; see the notes after them.", "structure": {"cell": {"a": 4.019, "c": 39.975}, "sites": [["Y", "6c", 0, 0, 0.1284], ["Y", "6c", 0, 0, 0.2818], ["P", "6c", 0, 0, 0.4226], ["Te", "3a", 0, 0, 0]], "relaxed_in": "r²SCAN+rVV10", "starting_structure": "a calculated one from the Alexandria database"}, "values": {"magnetic_order": "antiferromagnetic", "kind_of_order_is_decided_in_this_method": true, "net_moment_μB_per_formula_unit": 0.0, "site_moments_μB": {"Y1": [0.1, -0.1]}, "list_of_orders": [{"order": "the ground state's order (spins opposed in all of the Y1–Y1 pairs at 3.79 Å and none at 10.33 Å)", "energy_meV_per_magnetic_atom": -24}, {"order": "spins opposed in all of the Y1–Y1 pairs at 3.79 Å and all at 10.33 Å", "energy_meV_per_magnetic_atom": -23}, {"order": "parallel spins", "energy_meV_per_magnetic_atom": 0}, {"order": "spins opposed in none of the Y1–Y1 pairs at 3.79 Å and all at 10.33 Å", "energy_meV_per_magnetic_atom": 1.8}]}, "ground_state": {"method": "r²SCAN+rVV10", "program": "dft", "energy_above_hull_meV_per_atom": 62}, "notes_on_the_results": {"notes": ["By their coarse meshes of k-points, the list's energies can be several meV off.", "Spins are opposed in all of the Y1–Y1 pairs at 3.84 Å and in none at 4.02 Å. The spins form (001) layers 3.1 to 10.3 Å apart, two up and two down.", "This is the lowest state found from nine collinear starts. The list's distances and energies, per magnetic atom, are from rougher runs with fewer k-points, on the structure relaxed from parallel spins. With the two compared states relaxed and with the full k-points, this state lies 30 meV per magnetic atom below parallel spins. Most of the moment lies outside the spheres of the atoms that count as magnetic, so these energies aren't couplings between those atoms' spins. The list leaves out the state without moments, which lies at +58. The atoms that count as magnetic here are half of the Y."]}}